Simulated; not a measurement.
{"formula": "Tl3CoCl5", "space_group": "I4/mcm", "property": "electric field gradients and quadrupole couplings", "method": {"name": "r²SCAN+U+rVV10 (U = 2.3 eV on Co)", "program": "dft", "known_error": "In our tests on 74 crystals, none a known magnet or with a U, 83 quadrupole couplings lay typically 10% from the measured ones, but small ones can be far off, and in four salts with nearly degenerate d orbitals Fe's Mössbauer splittings were mostly 1.6 to 3 times too large."}, "notes": ["The gradients are for atoms at rest. Vzz is the tensor's principal value of largest size. A coupling is the size of eQVzz/h, for the isotope's tabulated quadrupole moment Q (Stone, IAEA, INDC(NDS)-0833, 2021). A site's number counts its element's sites in the structure's order.", "Spin–orbit coupling is left out, which can move the gradients at and beside Tl. In our tests it moved some heavy elements' by next to nothing, and Bi's in Bi₂Se₃ by over half.", "We haven't compared a gradient at Tl1 and Tl2 with measurement, so the known error doesn't cover it.", "The gradients are those of the magnetic state, whose order, uneven filling of the orbitals or slight distortion can give a site a gradient or an asymmetry that the structure's symmetry forbids. Where it makes a site's atoms differ, the largest is given. An NQR line leaves out the hyperfine field of that order, which would split it.", "The remaining notes are on the crystal's structure and ground state.", "In our tests on five chlorides and bromides, the gap in r²SCAN with a U was up to 1.5 eV too narrow.", "r²SCAN+U+rVV10 can choose the wrong magnetic order, or give one to a crystal that really has none."], "caution": "The crystal's structure or ground state is in some doubt; see the notes after the results.", "values": {"sites": {"Tl1": {"Vzz_1e21_V_per_m2": 1.24, "asymmetry": 0.0}, "Tl2": {"Vzz_1e21_V_per_m2": -10.2, "asymmetry": 0.29}, "Co": {"Vzz_1e21_V_per_m2": -1.39, "asymmetry": 0.0, "isotope": "59Co", "quadrupole_coupling_size_MHz": 14.1, "highest_NQR_line_MHz": 3.02}, "Cl1": {"Vzz_1e21_V_per_m2": -2.29, "asymmetry": 0.0, "Vzz_axis": "along c", "isotope": "35Cl", "quadrupole_coupling_size_MHz": 4.52, "highest_NQR_line_MHz": 2.26}, "Cl2": {"Vzz_1e21_V_per_m2": 8.62, "asymmetry": 0.14, "Vzz_axis": "towards a neighbouring Co", "isotope": "35Cl", "quadrupole_coupling_size_MHz": 17.0, "highest_NQR_line_MHz": 8.54}}}, "structure": {"cell": {"a": 8.222, "c": 14.502}, "sites": [["Tl", "4a", 0, 0, 0.25], ["Tl", "8h", 0.1559, 0.6559, 0], ["Co", "4b", 0, 0.5, 0.25], ["Cl", "4c", 0, 0, 0], ["Cl", "16l", 0.1548, 0.6548, 0.3453]], "relaxed_in": "r²SCAN+U+rVV10 (U = 2.3 eV on Co)", "starting_structure": "a measured one from the Crystallography Open Database"}, "ground_state": {"method": "r²SCAN+U+rVV10", "program": "dft", "energy_above_hull_meV_per_atom": 3, "magnetic_order": "antiferromagnetic"}, "notes_on_the_results": {"notes": ["By Löwdin's projections, Cl1's p orbital along the axis of Vzz holds 1.88 electrons, and the two across it 1.80 each on average; Cl2's p orbital along the axis of Vzz holds 1.76 electrons, and the two across it 1.87 each on average. These counts move charge from anions to cations, so they compare only between sites with like neighbours, and to about 0.03 electron. In our tests an imbalance of under 0.2 electron followed the gradient poorly.", "The remaining notes are on the crystal's structure and ground state.", "The electrons with a U may settle in several states, and this is the lowest that a search found in this cell."]}, "run_times": {"this_property": ["r²SCAN+U+rVV10 single point with electric field gradients (18 atoms, 75 k-points, spin-polarised): 34 s on 16 vCPUs (AMD EPYC).", "r²SCAN+U+rVV10 single point (18 atoms, 75 k-points, spin-polarised): 40 s on 16 vCPUs (AMD EPYC).", "Together these used 20 vCPU-minutes."]}}